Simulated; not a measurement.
{"molecule": "WO2(OH)(OtBu)", "what": "The cross section and rate for the ionisation of (tert-butoxo)(hydroxo)dioxotungsten by electrons, with its polarisability, in the gas", "formula": "C4H10O4W", "ligands": {"OH": "hydroxo", "OtBu": "tert-butoxo"}, "about": "Each species is calculated as one molecule in vacuum, in its lowest form found. Molecules are chosen to fill series, and some have never been made.", "method": {"structure": "The lowest form found of the neutral, a singlet, from starts that the learned potential OrbMol-v2 proposed. It was relaxed in ωB97X-D3(BJ), in PySCF.", "cross_section": "The binary-encounter-Bethe (BEB) model of Kim and Rudd (Phys. Rev. A 50, 3954), a formula with no fitted constant, on the binding and kinetic energies of Hartree–Fock orbitals from PySCF 2.15.1. Those are in def2-TZVP. The level with the largest share (67%) of the orbital that ωB97X-D3(BJ)'s ion lacks is moved to ωB97M-V's vertical ionisation energy, as is any that lies above that, and the others keep Hartree–Fock's energies, which are often too deep. The rates depend strongly on those levels, so they're rougher than the peak. It's the total over all the ions that a collision gives, but leaves out excitation followed by autoionisation. Orbitals of like energies are listed together. Atoms beyond Ne have that basis uncontracted, and SBKJC core potentials, after Huo and Kim (Chem. Phys. Lett. 319, 576). Ionisation from those cores is left out.", "on_G₀W₀'s_levels": "The same sum, on ωB97X-D3(BJ)'s orbitals in that basis, with their binding energies from PySCF's G₀W₀ (density-fitted, by analytic continuation), and with no level moved. Each estimates a band of the photoelectron spectrum, without spin–orbit coupling, though beyond about 20 eV a real band often breaks up into satellites. Levels that DFT puts deeper than 40 eV only keep DFT's energies, and are marked so. A level's make-up is Löwdin's, in the free atoms' orbitals.", "dipole_and_polarisability": "ωB97M-V without its VV10 term, in PySCF, with all electrons in x2c-TZVPPall and diffuse functions. The polarisability is the electronic part alone, from the dipole in small static fields."}, "checks_against_measurements": ["On 1 measured peak cross section of a transition metal's compound, BEB on Hartree–Fock's levels is off by 0.30 Å² (2.0%), but that is too few to judge. BEB on G₀W₀'s levels is off by 9.7%.", "The rates, and the cross sections away from the peak, aren't checked.", "On 23 measured first photoelectron bands of transition metals' compounds (mostly closed shells), G₀W₀ is off by a mean of 0.25 eV (2.6%) and at most 0.7 eV, which passes the limit of 5% that was set beforehand. Their deeper levels aren't checked.", "On 16 measured polarisabilities (of hydrides, halides, three metallocenes and OsO4), ωB97M-V is off by a mean of 0.31 Å³ (3.6%), which passes the limit of 6% that was set beforehand, as do its trends. It had no case like this one, so this counts as unchecked."], "doubts": ["Some of these results are doubtful; see the notes after them."], "vertical_ionisation_energy_eV": {"ωB97M-V": 10.75, "PBE0-D3(BJ)": 10.43, "r²SCAN-D4": 10.09, "B2GP-PLYP-D3(BJ)": 11.0}, "Hartree–Fock_orbitals_[binding_eV,kinetic_eV,electrons]": [[12.6, 54.6, 4, "moved to the ionisation energy"], [12.8, 54.5, 2], [13.3, 53.8, 2], [14.0, 51.4, 4], [14.3, 41.4, 2], [14.5, 29.3, 2], [14.7, 47.6, 2], [14.9, 39.7, 2], [15.4, 41.2, 2], [15.5, 48.6, 2], [16.0, 42.6, 4], [16.3, 45.2, 2], [16.6, 54.0, 2], [17.8, 36.8, 4], [18.3, 37.7, 2], [20.0, 52.6, 2], [21.5, 44.6, 2], [26.1, 35.0, 4], [29.5, 41.8, 2], [33.8, 81.2, 4], [37.0, 72.2, 4], [57.7, 49.7, 6], [97.8, 36.8, 2], [306.3, 435.9, 8], [560.1, 794.5, 8]], "BEB_cross_section_Å²": {"12 eV": 0.197, "15 eV": 1.04, "20 eV": 4.61, "30 eV": 10.8, "50 eV": 16.8, "70 eV": 18.7, "100 eV": 19.0, "200 eV": 16.0, "500 eV": 9.8, "1000 eV": 6.05}, "its_peak": {"eV": 88, "Å²": 19.0}, "BEB_rate_coefficient_for_Maxwellian_electrons_m³_per_s": {"kT = 2 eV": {"value": 1.8e-16, "with_the_methods'_highest_and_lowest_ionisation_energies": [1.6e-16, 2.3e-16]}, "kT = 3 eV": {"value": 1.9e-15, "with_the_methods'_highest_and_lowest_ionisation_energies": [1.8e-15, 2.2e-15]}, "kT = 5 eV": {"value": 1.6e-14, "with_the_methods'_highest_and_lowest_ionisation_energies": [1.6e-14, 1.8e-14]}, "kT = 10 eV": {"value": 1e-13, "with_the_methods'_highest_and_lowest_ionisation_energies": [1e-13, 1.1e-13]}}, "on_G₀W₀'s_levels": {"G₀W₀_levels_[binding_eV,kinetic_eV,electrons,make-up]": [[11.0, 61.4, 4, "82% O 2p"], [11.4, 56.6, 2, "60% O 2p, 28% C 2p"], [11.8, 61.0, 2, "91% O 2p"], [12.3, 56.8, 2, "72% O 2p"], [12.7, 49.4, 2, "49% O 2p, 29% C 2p"], [13.1, 39.1, 2, "48% C 2p, 26% H 1s"], [13.1, 53.1, 2, "58% O 2p"], [13.5, 45.8, 2, "40% O 2p, 27% C 2p"], [13.7, 29.8, 2, "56% C 2p, 40% H 1s"], [14.0, 45.7, 4, "45% O 2p, 24% C 2p"], [14.1, 42.6, 2, "34% C 2p, 28% O 2p"], [14.6, 43.0, 6, "41% O 2p, 24% C 2p"], [16.1, 34.0, 4, "52% C 2p, 20% O 2p"], [16.8, 36.4, 2, "51% C 2p"], [18.0, 53.9, 2, "69% O 2p"], [19.2, 46.5, 2, "29% O 2p, 21% C 2s"], [23.0, 35.8, 4, "47% C 2s, 31% H 1s"], [25.5, 43.9, 2, "53% C 2s"], [28.0, 82.6, 4, "81% O 2s"], [31.3, 72.2, 4, "68% O 2s"], [51.4, 49.6, 6, "95% W 5p", "DFT's"], [87.0, 37.2, 2, "96% W 5s", "DFT's"], [280.3, 435.5, 8, "99% C 1s", "DFT's"], [523.5, 793.9, 8, "100% O 1s", "DFT's"]], "BEB_cross_section_Å²": {"12 eV": 0.191, "15 eV": 1.88, "20 eV": 6.55, "30 eV": 13.6, "50 eV": 20.1, "70 eV": 21.9, "100 eV": 22.0, "200 eV": 18.2, "500 eV": 11.1, "1000 eV": 6.81}, "its_peak": {"eV": 84, "Å²": 22.2}, "BEB_rate_coefficient_for_Maxwellian_electrons_m³_per_s": {"kT = 2 eV": 2.6e-16, "kT = 3 eV": 2.8e-15, "kT = 5 eV": 2.2e-14, "kT = 10 eV": 1.3e-13}, "agreement": "Its first level, at 10.94 eV, is 2% above ωB97M-V's vertical ionisation energy. Its peak is 16% above that on Hartree–Fock's levels, and its rate at kT = 3 eV is 46% above theirs."}, "in_ωB97M-V": {"dipole_moment_D": 3.99, "mean_polarisability_Å³": 15.0}, "atoms_in_ωB97X-D3(BJ)_Å": "W 0.000 0.000 0.000; O 0.621 1.577 0.205; O 0.897 -0.817 -1.196; O -1.812 0.134 -0.523; H -2.189 -0.349 -1.266; C -0.047 -1.801 3.801; C 0.199 -0.537 2.984; C 1.588 0.041 3.240; C -0.895 0.504 3.217; O 0.143 -0.950 1.590; H -0.010 -1.573 4.877; H -1.035 -2.225 3.566; H 0.720 -2.556 3.575; H 1.684 0.348 4.293; H 1.763 0.923 2.605; H 2.360 -0.711 3.022; H -0.920 0.808 4.274; H -1.882 0.091 2.953; H -0.710 1.407 2.613", "notes_on_the_results": {"doubts": ["In the reference determinant of B2GP-PLYP-D3(BJ), WO2(OH)(OtBu)⁺ at the neutral's structure is a mixture of spins (⟨S²⟩ is 0.91, against 0.75 for a pure doublet), which makes B2GP-PLYP-D3(BJ) less sure."]}, "run_times": ["ωB97X-D3(BJ) relaxations of a neutral species, with its vibrations, and its single points in four functionals and with spin–orbit coupling, and its ions at that structure, its Hartree–Fock orbitals and its dipole in small fields, in PySCF (19 atoms): 1,682 s on 8 vCPUs (AMD EPYC).", "ωB97X-D3(BJ) single points of a neutral and its cation, with the neutral's Hartree–Fock orbitals and G0W0 levels, in PySCF (19 atoms): 277 s on 8 vCPUs (Intel Xeon)."]}